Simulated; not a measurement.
{"formula": "Cu2NiSe4", "space_group": "P-1", "property": "magnetic ground state among collinear orders", "method": {"name": "r²SCAN", "program": "dft", "known_error": "On metals of V to Ni other than oxides and halides in our tests, it told rightly whether a magnet has a net moment or is an antiferromagnet in 82 of 96, made strong magnets' net moments 14% too large on average, and gave moments to 13 of 22 that have no magnetic order. Its competing phases and elements may have used any of our builds. Put on one zero, their energies agreed within 0.13 meV per atom in nine of ten, but about one magnetic run in fifty ended in another state."}, "notes": ["The moments are spins alone, and a site's is that within a sphere whose radius is about 0.4 of its atom's shortest bond.", "The polarisation is averaged over about 0.1 eV.", "Moments that are too large can reverse the polarisation's sign, as they do in iron.", "In our tests r²SCAN made most magnetic metals' net moments too large, a few by over half. A weak moment can be several times too large, and even a large one may not be real.", "Without a U, r²SCAN can turn an insulating sulfide or selenide with moments into a metal, as r²SCAN did GaV₄S₈ in our tests, though most such metals had no gap in HSE06 either."], "caution": "Some of these results are doubtful; see the notes after them.", "values": {"magnetic_order": "ferromagnetic", "kind_of_order_is_decided_in_this_method": false, "net_moment_μB_per_formula_unit": 0.59, "magnetisation_T": 0.055, "site_moments_μB": {"Ni": 0.58}, "spin_polarisation_at_fermi_level_percent": 16, "list_of_orders": [{"order": "parallel spins", "energy_meV_per_magnetic_atom": 0}, {"order": "spins opposed in none of the Ni–Ni pairs at 3.84 Å, none at 6.00 Å and all at 6.08 Å", "energy_meV_per_magnetic_atom": 3.9}, {"order": "spins opposed in all of the Ni–Ni pairs at 3.84 Å, none at 6.00 Å and all at 6.08 Å", "energy_meV_per_magnetic_atom": 4.0}, {"order": "spins opposed in all of the Ni–Ni pairs at 3.84 Å, half at 6.00 Å and half at 6.08 Å", "energy_meV_per_magnetic_atom": 4.5}]}, "structure": {"cell": {"a": 3.841, "b": 5.999, "c": 6.084, "alpha": 66.37, "beta": 84.37, "gamma": 78.08}, "sites": [["Cu", "2i", 0.3986, 0.4231, 0.332], ["Ni", "1a", 0, 0, 0], ["Se", "2i", 0.0543, 0.7887, 0.4339], ["Se", "2i", 0.4246, 0.254, 0.023]], "relaxed_in": "r²SCAN", "starting_structure": "a calculated one from the Alexandria database"}, "ground_state": {"method": "r²SCAN", "program": "dft", "energy_above_hull_meV_per_atom": 64}, "notes_on_the_results": {"notes": ["By their coarse meshes of k-points, the list's energies can be several meV off.", "Started from a learned potential's guess instead, DFT relaxes the crystal into another form, with space group P2/m and 18.74 Å³ per atom, which is 22 meV per atom lower, and which the energy above the hull doesn't count. That form is ferromagnetic, with moments of up to 0.49 μB within atomic spheres.", "The magnetic order is undecided, since the lowest states are too close to rank with confidence. One of them has opposed spins and no net moment, and the values are for another.", "This is the lowest state found from ten collinear starts. The list's distances and energies, per Ni, are from rougher runs with fewer k-points, on the structure relaxed from parallel spins. With the two compared states relaxed and with the full k-points, the best other state lies 1.4 meV per Ni higher. The list leaves out further states, from +4.5 up."]}}